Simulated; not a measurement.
{"material": "amorphous In₇₀Sn₂₅Ge₅ oxide", "nominal_atomic_percent": {"Ge": 1.89, "In": 26.42, "O": 62.26, "Sn": 9.43}, "how_its_cells_were_made": "The learned potential PET-MAD-S 1.6 cooled 6 melts of about 98 atoms (starting temperature 3500 to 4100 K) at 77 to 270 K/ps, with its pressure corrected to DFT's, to 45% of their starting temperature, and then to 300 K in a few ps. VASP, in r²SCAN+rVV10 without spin, then relaxed each glass's atoms and volume at 0 K. Springs kept the hot anions from pairing. So fast a quench leaves more disorder than a real glass has, and the composition may really crystallise or unmix.", "cells": 6, "density": {"method": "The volume that VASP's r²SCAN+rVV10 gave after the learned potential's quench.", "known_error": "It was 4% from the measured density (root mean square) in 45 oxide glasses and dense films.", "g_per_cm3": 6.64}, "thermal_conductivity": {"method": "Calculated by the harmonic theory of Allen and Feldman, in r²SCAN+rVV10 without spin, by our plane-wave PAW DFT code. That relaxed each cell's atoms again at its volume, to 0.003 eV/Å, and found its force constants by perturbation theory, at 500 eV and Γ. They were interpolated to 4×4×4 wavevectors, with the long-ranged forces of the Born charges. A mode's diffusivity sums its couplings to the others by the heat flux, and we gave that sum's delta function a Gaussian's standard deviation of 1 to 1.1 meV, which is four spacings of the lower half of the modes. The modes have Bose–Einstein statistics, and the structure is frozen at every temperature. Anharmonicity, the long free paths of sound waves, any electrons' heat and a film's interfaces are left out.", "known_error": "It usually reads low, and it failed its check on films. For about 55 bulk oxide glasses at room temperature, it gave a median 0.8 of the measured value, and 0.65 to 1.1 for eight in ten. About a quarter of those were measured as diffusivities, which we multiplied by our own heat capacities. For 19 oxide and nitride films the median was 0.8 too, but that range was 0.5 to 1.6, and it predicted the changes between one laboratory's films no better than assuming none. In–Zn and In–Ga–Zn oxides read 0.45 to 0.75, and no oxide of Hf or Zr could be checked. Other temperatures are nearly unchecked, and the cold values can be much lower still, as Si₃N₄'s was at 100 K.", "numerical_tests": "In tests on three to fourteen oxide cells each, other k-points, a higher cutoff or HSE06 moved the value at 300 K by under 2%. Twice the atoms moved Al₂O₃'s by 2%, and SiO₂'s by −1 ± 8%. VASP's force constants, with our own sum, agreed within 3% in two cells.", "cautions": ["Some of these results are doubtful; see the notes after them."], "at_300_k_w_per_m_k": 0.759, "its_standard_error_over_the_cells": 0.01, "by_cell_at_300_k_w_per_m_k": {"1": 0.753, "2": 0.733, "3": 0.727, "4": 0.758, "5": 0.8, "6": 0.781}, "thermal_diffusivity_at_300_k_mm2_per_s": 0.312, "by_temperature_w_per_m_k": {"100 K": 0.433, "150 K": 0.564, "200 K": 0.654, "250 K": 0.716, "300 K": 0.759, "400 K": 0.811, "500 K": 0.839, "600 K": 0.855}, "notes_on_the_results": {"cautions": ["In cell 6, the Bragg reflections are near or over our limit for a glass, so there may be some crystalline order."]}}, "minimum_thermal_conductivity": {"method": "Cahill and Pohl's formula, for comparison, with the speeds of sound from Voigt's averages of VASP's r²SCAN+rVV10 elastic constants. For those a learned potential proposed how the ions follow a strain.", "known_error": "For about 75 oxides and nitrides, the value at 300 K was a median 1.0 times the measured one, and 0.7 to 1.6 for eight in ten. Such cells' Young's moduli average about a fifth under the measured ones, so the speeds are probably a tenth low.", "longitudinal_and_transverse_speeds_km_per_s": [4.97, 2.51], "at_300_k_w_per_m_k": 0.89, "at_high_temperature_w_per_m_k": 0.99}, "thermodynamics": {"method": "Our harmonic sums over the same r²SCAN+rVV10 modes of our DFT code, at constant volume.", "known_error": "They weren't checked against measurements. They leave out anharmonicity, expansion, the glass transition and the configurational entropy.", "heat_capacity_j_per_g_k": {"100 K": 0.165, "150 K": 0.238, "200 K": 0.295, "250 K": 0.337, "300 K": 0.367, "400 K": 0.405, "500 K": 0.426, "600 K": 0.439}, "vibrational_entropy_at_300_k_j_per_k_and_mole_of_atoms": 21.6, "zero_point_energy_mev_per_atom": 63.5}, "vibrations": {"method": "Our sums over the same harmonic r²SCAN+rVV10 modes and Allen–Feldman diffusivities of our DFT code, with the cells pooled. A participation ratio is 1 where all atoms share a mode's energy equally.", "known_error": "They weren't checked against measurements. In four cells of various glasses, VASP's wavenumbers agreed within about 5 cm⁻¹ (root mean square). So small a cell describes the lowest band poorly, and overstates a localised mode's participation ratio.", "columns": ["per cent of the modes", "their mean diffusivity in mm²/s", "per cent of the conductivity at 300 K", "their mean participation ratio at Γ", "per cent of the infrared intensity at Γ, by the Born charges of every cell"], "by_wavenumber_per_cm": {"0 to 50": [2.0, 0.78, 6.4, 0.16, 0.3], "50 to 100": [9.3, 0.477, 18.2, 0.27, 1.3], "100 to 150": [11.6, 0.425, 19.8, 0.32, 2.5], "150 to 200": [9.9, 0.365, 14.0, 0.37, 4.2], "200 to 250": [8.9, 0.272, 9.1, 0.37, 5.7], "250 to 300": [7.3, 0.194, 5.1, 0.34, 7.9], "300 to 350": [6.1, 0.195, 4.0, 0.27, 9.4], "350 to 400": [5.9, 0.225, 4.2, 0.24, 12.0], "400 to 450": [6.5, 0.254, 4.9, 0.26, 16.2], "450 to 500": [6.2, 0.26, 4.4, 0.26, 11.4], "500 to 550": [6.3, 0.241, 3.8, 0.25, 8.7], "550 to 600": [5.8, 0.21, 2.8, 0.21, 7.1], "600 to 650": [5.2, 0.185, 2.0, 0.17, 5.2], "650 to 700": [4.1, 0.129, 1.0, 0.13, 3.6], "700 to 750": [3.0, 0.055, 0.3, 0.07, 2.5], "750 to 800": [1.4, 0.036, 0.1, 0.04, 1.7], "800 to 850": [0.2, 0.009, 0.0, 0.02, 0.2], "850 to 900": [0.2, 0.006, 0.0, 0.02, 0.2]}}, "dielectric_response": {"method": "Perturbation theory in r²SCAN+rVV10 by our DFT code, on a shifted 2×2×2 mesh, with the ions' part from the harmonic modes at Γ. One soft mode can dominate that part in a cell, so these are medians over every cell.", "known_error": "These weren't themselves checked against measurements. In 356 oxide cells both constants were a median 2% above those of a method in VASP, whose static constant erred by about 25% against measured oxides. That one was 1.6 to 1.8 times too high for five of nine films with much La or Zr, and only 0.4 to 0.6 of the four highest measured constants, those of Nb₂O₅, SrTa₂O₆, LaLuO₃ and a bismuth borate.", "electronic_dielectric_constant": 4.32, "static_dielectric_constant": 15.5, "mean_born_charges_e": {"Ge": 3.45, "In": 3.29, "O": -2.1, "Sn": 4.01}}, "notes_on_the_results": {"remarks": ["2 of the 6 melts showed Bragg peaks at first, and ended amorphous only when cooled again, faster."]}, "run_times": ["r²SCAN+rVV10 relaxation, perturbation theory with a field and Allen–Feldman sums in our DFT code, 6 runs (98 to 101 atoms): 633 to 798 s each on 16 vCPUs (AMD EPYC)."]}